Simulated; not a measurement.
{"formula": "Mn2Pd8Sn", "space_group": "C2/m", "property": "electric field gradients and quadrupole couplings", "method": {"name": "r²SCAN", "program": "our DFT code", "known_error": "In our tests on 74 crystals, none a known magnet or with a U, 83 quadrupole couplings lay typically 10% from the measured ones, but small ones can be far off, and in four salts with nearly degenerate d orbitals Fe's Mössbauer splittings were mostly 1.6 to 3 times too large."}, "notes": ["The gradients are for atoms at rest. Vzz is the tensor's principal value of largest size. A coupling is the size of eQVzz/h, for the isotope's tabulated quadrupole moment Q (Stone, IAEA, INDC(NDS)-0833, 2021). A site's number counts its element's sites in the structure's order.", "Spin–orbit coupling is left out, which can move the gradients at and beside Sn. In our tests it moved some heavy elements' by next to nothing, and Bi's in Bi₂Se₃ by over half.", "The gradients are those of the magnetic state, whose order, uneven filling of the orbitals or slight distortion can give a site a gradient or an asymmetry that the structure's symmetry forbids. Where it makes a site's atoms differ, the largest is given. An NQR line leaves out the hyperfine field of that order, which would split it.", "The remaining notes are on the crystal's structure and ground state.", "r²SCAN can give a metal moments that are too large, or that the real one lacks, and can choose the wrong order."], "caution": "Some of these results are doubtful; see the notes after them.", "structure": {"cell": {"a": 14.046, "b": 4.032, "c": 6.168, "beta": 105.43}, "sites": [["Mn", "4i", 0.2764, 0, 0.3535], ["Pd", "4i", 0.0967, 0, 0.4616], ["Pd", "4i", 0.1808, 0, 0.9164], ["Pd", "4i", 0.3544, 0, 0.8008], ["Pd", "4i", 0.4564, 0, 0.2714], ["Sn", "2a", 0, 0, 0]], "relaxed_in": "r²SCAN", "starting_structure": "a calculated one from the Alexandria database"}, "values": {"sites": {"Mn": {"Vzz_1e21_V_per_m2": -1.08, "asymmetry": 0.18, "Vzz_axis": "at 26° to its shortest bond (to Pd)", "isotope": "55Mn", "quadrupole_coupling_size_MHz": 8.64, "highest_NQR_line_MHz": 2.57}, "Pd1": {"Vzz_1e21_V_per_m2": 2.71, "asymmetry": 0.68, "isotope": "105Pd", "quadrupole_coupling_size_MHz": 43.2, "highest_NQR_line_MHz": 12.1}, "Pd2": {"Vzz_1e21_V_per_m2": 3.17, "asymmetry": 0.46, "isotope": "105Pd", "quadrupole_coupling_size_MHz": 50.5, "highest_NQR_line_MHz": 14.6}, "Pd3": {"Vzz_1e21_V_per_m2": -4.94, "asymmetry": 0.68, "isotope": "105Pd", "quadrupole_coupling_size_MHz": 78.8, "highest_NQR_line_MHz": 22.0}, "Pd4": {"Vzz_1e21_V_per_m2": -3.72, "asymmetry": 0.83, "isotope": "105Pd", "quadrupole_coupling_size_MHz": 59.3, "highest_NQR_line_MHz": 16.1}, "Sn": {"Vzz_1e21_V_per_m2": -5.56, "asymmetry": 0.45}}}, "ground_state": {"method": "r²SCAN", "program": "our DFT code", "energy_above_hull_meV_per_atom": 19, "magnetic_order": "antiferromagnetic"}, "notes_on_the_results": {"notes": ["By Löwdin's projections, Mn's d orbitals hold 5.40 electrons, and dxy + dx²−y² − (dxz + dyz)/2 − dz² is −0.02, with z along the axis of Vzz. These counts move charge from anions to cations, so they compare only between sites with like neighbours, and to about 0.03 electron. A positive imbalance makes Vzz more positive, but uneven p orbitals, which aren't counted, often outweigh it.", "The gradient at Pd1, Pd2, Pd3 and Pd4 is what is left of large parts that cancel. In our repeats of gradients over 0.3 × 10²¹ V/m² that passed our other checks, our DFT code's and VASP's sizes differed by over a quarter at 3 of 36 sites of Pd and 12 of 55 of Pt.", "At Pd1, Pd2, Pd3, Pd4 and Sn, a coarser mesh of k-points may change the gradient by up to a quarter, or by 0.04 × 10²¹ V/m² where it is small.", "Where the asymmetry is near 1, Vzz's sign and axis say little."]}, "run_times": {"this_property": ["Our DFT code, r²SCAN single point with electric field gradients, 2 runs (11 atoms, spin-polarised): 91 s (576 k-points) and 3.8 min (1,280 k-points) on 16 vCPUs (AMD EPYC).", "Our DFT code, r²SCAN single point (11 atoms, 576 k-points, spin-polarised): 2.0 min on 16 vCPUs (AMD EPYC).", "Together these used 2.0 vCPU-hours."]}}